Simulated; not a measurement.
{"property": "core-level binding energies and their shifts (XPS)", "surface": "hydroxylated monoclinic HfO₂(-111), with 2.3 terminal OH and 2.3 bridging OH per nm²", "species": "HI (hydrogen iodide), after a reaction on the surface. It is split into I (bonded to the surface's Hf) and H (bonded to the surface's O). Within the adsorbate 1 I–H bond opened. Within the slab 1 O–H bond opened and 1 O–H bond formed.", "structure_from": "r²SCAN+rVV10 in our DFT code relaxed it, after a search with a learned potential. That search was for the whole adsorbate and met this product on the way, so other products may lie lower, and the barrier to it wasn't calculated. In that functional it lies at -1.68 eV from the clean slab and the free adsorbate.", "series": ["Core levels of the products of the adsorption of the hydrogen halides on hydroxylated monoclinic HfO₂(-111), with 2.3 terminal OH and 2.3 bridging OH per nm², changing the halogen", "Core levels of the products of the adsorption of HI on hydroxylated crystalline oxides, changing the oxide", "Core levels of the products of the adsorption of HI on the metals, nitrides and oxides that meet in selective deposition, changing the surface", "Core levels of the products of the adsorption of HI on monoclinic HfO₂(-111), changing how the surface is ended"], "slab": "The slab was cut from the bulk crystal, with 3 trilayers, of which the lowest is held. Water was split on it, at places that were sought with the learned potential PET-MAD and ranked in r²SCAN+rVV10. Its back has the same ending, which is held too. Here its cell has 13 H, 78 O, 36 Hf and I in all, on 1.31 nm², which makes 0.76 of the added species per nm². A terminal OH can lean over to bridge two Hf at almost no change of energy, so an adsorbate can move it. On the like face of ZrO₂ every OH is bridging.", "definition": "A binding energy is the energy that takes one electron out of that atom's core shell, with the other electrons relaxed and the nuclei held, as in the main line of an X-ray photoelectron spectrum (XPS). It counts from the clean face's vacuum level, with the substrate's own lines held where they are on the clean face, as spectra are aligned in practice. A measured spectrum counts from the sample's Fermi level, and so lies several eV lower, so it's the distances between the lines here, the substrate's included, that compare with one. A shift is this line less the other, so that a positive one is a higher binding energy. Its initial-state part is the change in the depth of the shell's Kohn–Sham level without a hole, and its final-state part is the rest, which is negative where the hole is better screened. Satellites, multiplets and vibrations are left out.", "method": "Plane-wave PAW DFT in VASP 6.6.1, in r²SCAN, HSE06 and PBEsol, all on that one structure, with a cutoff of 450 eV, real-space projectors, Gaussian smearing of 0.05 eV, the Γ point, and the Coulomb kernel cut off across the vacuum. The PAW files are H, O, Hf_sv_GW and I. Each energy is the difference of two self-consistent total energies, with and without the hole (ΔSCF). The hole is spherical and has no spin, and the rest of the core is frozen. The runs have no spin. The electron leaves the slab. Our own classical correction turns the thin slab, with a hole in every cell, into a thick solid with one hole. It treats the hole as a charge in a layered dielectric (after Komsa and Pasquarello, Phys. Rev. Lett. 110, 095505, 2013), whose permittivity is the slab's own answer to a field in r²SCAN. With a hole the bands' fillings are held, with few or no empty bands, so VASP's warnings of too few bands and of their order are expected. The energy is minimised until a step gains under 3 meV, or for at most 16 steps (twice, if those still gain over 30), in PBEsol from the ground state's orbitals, and then in each other functional from the last one's. That aims at the state which grows out of the ground state, though where the hole pulls an empty level down, electrons can drift into it. Charges are Bader's, from critic2, and count the hole's own. They're only a rough guide to a shift, since a hole makes its atom's basin swell, and the border between two atoms of one element moves easily. So a species' gain of Bader electrons overstates what the hole draws from the slab, most of all where its atom is bonded to the surface. A bond here is a distance within about 0.4 Å of the sum of two covalent radii.", "scale": "The calculation gives only differences, so each functional is made to match one measured line of each element, which no shift depends on: I 3d5/2 at 627.56 eV in HI gas (as given by Beach, 1985); Hf 4f7/2 at 14.2 eV from the Fermi level in hafnium (as given by the X-Ray Data Booklet), with HSE06 made to match r²SCAN on HfCl4 gas instead; O 1s at 539.9 eV in H2O gas (as given by Ozaki et al., 2016). ", "known_errors": "Our lab check was on OH, water and small molecules on oxides, half of them on TiO₂. r²SCAN missed 14 measured shifts between two lines of one element in one sample by 0.30 eV on average, or 11% of their mean size (HSE06 by 0.31 eV and PBEsol by 0.29 eV), and by 1.1 at most, and had the right sign in 14 of the 14 of 0.2 eV or more. It missed 4 distances between lines of unlike elements by 0.34 eV on average, or 0.16% (HSE06 by 0.26 eV and PBEsol by 0.53 eV), and by 0.5 at most. That met our own marks. It had no case like this one, with such a species on this sort of substrate, so these values' errors may be larger. A transition metal's own line in a compound is less sure: r²SCAN missed 6 measured shifts of Ti, Cr, Fe and Co between gases by 0.45 eV on average, or 18% (HSE06 by 0.30 eV). The scale of Hf is set in a metallic crystal, and carries over to other materials less well. On such scales r²SCAN's binding energies of gases were off from measurements by -0.1 to +0.1 eV for Sn, -1.2 to -0.3 eV for Ti, -1.1 to -0.3 eV for Cr, +0.3 to +0.4 eV for Fe and +0.2 to +0.9 eV for Co (at most 0.3%), and no other element was tested. A distance between such a line and another element's has that error too, and shifts between like compounds should be surer. On the molecules by which we chose the PAW files, r²SCAN's shifts differed on average from those of all-electron PySCF, whose whole core relaxes, by 0.05 eV for I (1%; 3 molecules; 0.32 eV in the final-state part alone), 0.04 eV for Hf (2%; 3 molecules; 0.25 eV in the final-state part alone) and 0.03 eV for O (2%; 8 molecules; 0.05 eV in the final-state part alone). In tests on a few insulators and semiconductors, a line moved by 0.03 eV on average and 0.16 at most with the holes twice as far apart, at the same coverage (21 holes, in PBEsol); by 0.03 eV on average and 0.10 at most with a thicker slab (9 holes, in PBEsol); by 0.01 eV on average and 0.08 at most with a finer k-mesh (15 holes, in PBEsol); by 0.03 eV on average and 0.13 at most with a cutoff of 600 eV and exact projectors (9 holes, in r²SCAN). Between our thin slabs of one compound, the distance of the substrate's own lines from each other varies by up to about 0.4 eV (0.7 in SrTiO₃). No shift of a surface species from a free molecule was checked against measurements, and such a one also has the error of the face's vacuum level. The lines are for this coverage, and include the field of the species in the other cells. In three PBEsol tests outside metals, a quarter of the coverage moved a line by 0.14 to 0.37 eV, or 14 to 27% of the species' change to the vacuum level. A line also depends on its structure: bonds 0.02 Å shorter moved one molecule's Hf 4f by 0.22 eV.", "substrate": {"about": "Its own lines are of a hole on one atom near the clean slab's middle, which is only 5 Å under its outermost atoms, moved by their initial-state shifts to the mean of that element's atoms there.", "binding_energy_eV": {"Hf 4f7/2": {"r²SCAN": 21.33, "HSE06": 21.31, "PBEsol": 20.97}, "O 1s": {"r²SCAN": 535.2, "HSE06": 535.2, "PBEsol": 535.35}}, "standard_deviation_of_those_atoms'_levels_in_r²SCAN_eV": {"Hf": 0.05, "O": 0.21}, "electronic_permittivity_in_the_slab's_middle_in_r²SCAN": 4.5, "change_of_the_vacuum_level_from_the_clean_face's_in_r²SCAN_eV": 0.43}, "lines": [{"line": "I 3d5/2", "atom": "I1", "which_is": "I, bonded to Hf of the surface", "atoms_like_it_with_itself": 1, "bond_lengths_ang": {"surface Hf": [2.94]}, "hydrogen_bonds": ["accepted from O, 2.81 Å from the H"], "height_over_the_clean_face's_outermost_heavy_atom_ang": 1.3, "binding_energy_eV": {"r²SCAN": 623.63, "HSE06": 623.65, "PBEsol": 623.73}, "shifts": [{"from": "free HI's I bonded to H", "eV": {"r²SCAN": -3.93, "HSE06": -3.91, "PBEsol": -3.83}, "initial-state_part_in_r²SCAN_eV": -1.83, "final-state_part_in_r²SCAN_eV": -2.1}], "in_r²SCAN": {"bader_charge_without_and_with_the_hole_e": [-0.65, 0.09], "species'_gain_of_bader_electrons_with_the_hole": 0.26, "correction_for_the_hole's_images_already_included_eV": 2.66}}, {"line": "Hf 4f7/2", "atom": "Hf2", "which_is": "surface Hf bonded to 6 O, and to I of the species", "atoms_like_it_with_itself": 1, "bond_lengths_ang": {"O": [2.07, 2.1, 2.13, 2.19, 2.21, 2.25], "species I": [2.94]}, "height_over_the_clean_face's_outermost_heavy_atom_ang": -1.5, "binding_energy_eV": {"r²SCAN": 21.34, "HSE06": 21.33, "PBEsol": 20.99}, "shifts": [{"from": "the substrate's own line", "eV": {"r²SCAN": 0.02, "HSE06": 0.03, "PBEsol": 0.02}, "initial-state_part_in_r²SCAN_eV": 0.08, "final-state_part_in_r²SCAN_eV": -0.06}], "in_r²SCAN": {"bader_charge_without_and_with_the_hole_e": [2.6, 2.65], "correction_for_the_hole's_images_already_included_eV": 2.39}}, {"line": "O 1s", "atom": "O3", "which_is": "surface O bonded to 2 H and Hf", "atoms_like_it_with_itself": 1, "bond_lengths_ang": {"H": [0.96, 1.0], "Hf": [2.24]}, "hydrogen_bonds": ["donated to O, 1.70 Å from the H"], "height_over_the_clean_face's_outermost_heavy_atom_ang": 0.1, "binding_energy_eV": {"r²SCAN": 538.75, "HSE06": 538.77, "PBEsol": 538.63}, "shifts": [{"from": "the substrate's own line", "eV": {"r²SCAN": 3.54, "HSE06": 3.57, "PBEsol": 3.28}, "initial-state_part_in_r²SCAN_eV": 1.69, "final-state_part_in_r²SCAN_eV": 1.85}], "in_r²SCAN": {"bader_charge_without_and_with_the_hole_e": [-1.32, null], "correction_for_the_hole's_images_already_included_eV": 2.48}}], "agreement_of_the_functionals": {"shifts_whose_sign_they_agree_on": 2, "shifts_whose_sign_they_disagree_on": 0, "other_shifts_within_0.1_eV_of_zero_in_one_or_more": 1, "their_mean_span": "0.14 eV, or 5% of the shifts' mean size"}, "clean_face's_top_atoms'_binding_energies_in_r²SCAN_eV": ["O bonded to H and Hf, 0.0 Å deep: 535.96", "Hf bonded to 7 O, 1.9 Å deep: 21.28", "Hf bonded to 7 O, 2.2 Å deep: 21.59", "O bonded to H and 2 Hf, 0.6 Å deep: 536.22", "O bonded to 3 Hf, 1.3 Å deep: 534.75", "O bonded to 3 Hf, 1.2 Å deep: 535.15", "Hf bonded to 6 O, 1.9 Å deep: 21.52", "O bonded to 4 Hf, 2.8 Å deep: 535.51", "O bonded to 3 Hf, 2.0 Å deep: 534.75", "O bonded to 3 Hf, 1.7 Å deep: 535.11", "O bonded to 3 Hf, 3.2 Å deep: 535.19"], "structure": {"about": "In Å, with z along the outward normal. The atoms with lines are numbered, and the rest of the species and the slab's nearest atoms follow.", "cell_ang": [[11.87, 0.0, 0.0], [-4.945, 11.033, 0.0], [0.0, 0.0, 23.0]], "atoms": ["I1 0.00 0.00 0.00", "Hf2 0.68 0.08 -2.86", "O3 3.75 1.49 -1.22", "H 4.60 1.30 -0.81", "H 3.23 0.64 -1.27", "O 2.02 1.63 -3.16", "O 1.75 -0.85 -4.41", "O -1.07 0.11 -4.08", "O -0.20 -1.92 -2.77", "O -0.36 2.00 -2.55", "Hf 3.99 2.19 -3.34", "O 2.53 -0.77 -1.91", "O 5.99 1.83 -2.61", "H 2.27 -1.29 -1.14", "H -1.89 -1.96 -0.69", "O 4.43 0.22 -3.96", "O 2.93 4.00 -3.01", "Hf -2.27 -1.52 -3.23", "Hf 3.47 -1.77 -3.56", "Hf 0.89 3.49 -3.23", "Hf -2.15 1.93 -3.54"]}, "run_times": ["the ground state of a slab in VASP, in PBEsol and then r²SCAN and then HSE06, with its answer to a field (128 atoms): 3,193 s on 16 vCPUs (Intel Xeon).", "a core hole of a slab in VASP, in PBEsol and then r²SCAN and then HSE06, 3 runs (128 atoms): 1,973 to 3,219 s each on 16 vCPUs (AMD EPYC, Intel Xeon)."]}